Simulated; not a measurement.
{"property": "binding of a point defect to a dislocation", "host": "SiC", "host_structure": "4H", "dislocation": "Frank partial of vacancy type", "burgers_vector": "1/4[0001], 2.52 Å long", "line": "⟨11-20⟩", "fault_plane": "(0001)", "core": "Si core", "form": "a bonding that a classical potential proposed, split or spread over 6 Å", "defect": "S in place of C", "series": ["Substitutes for C, and its vacancy, at the Frank partial of vacancy type (Si core) in 4H-SiC, by defect", "S in place of C at the dislocations of 4H-SiC, by dislocation"], "definition": "The defect's energy in the perfect crystal less that at its best place found at the core, each over the same cell without it, so that a positive value means attraction. The defect is defined by the atoms added and removed, and may take any shape. The main value has the Fermi level at the middle of each method's own gap, and on each side the charge that HSE06 makes stable there, among those found. The cores' own bands keep their filling.", "cell": "A periodic cell of 720 atoms, 12.3 Å long along the line, has two straight dislocations of opposite sign, joined by a ribbon of Frank stacking fault. Each lies 16 Å from the nearest other, and the cell was strained to cancel its mean stress, except along the line. The two cores are chemically unlike. One dislocation takes the defect.", "method": "Plane-wave PAW DFT in our DFT code, at 0 K, with no vibrations or spin–orbit coupling. Every run has a cutoff of 330 eV (the middle of its fade, and below the program's default for many elements) and Gaussian smearing of 0.01 eV. r²SCAN relaxed the structures, at its own lattice. The values in HSE06 and a dielectric-dependent r²SCAN hybrid (15.1% exact exchange, which is 1/ε∞ in r²SCAN) are single points on those. Each supercell's energy follows our DFT code's search for lower electronic states, magnetic ones included. The reference is a perfect supercell of 768 atoms with the same length along the line. Forces are under 0.02 eV/Å, at the k-point (¼, ¼, ¼). Charged cells have Kumagai and Oba's correction, with r²SCAN's static permittivity (a mean of 10.0), and the two cells are aligned by the potential at the atoms farthest from the cores. A charge counts only where our own test finds its carriers bound to the defect, and not spread through the cell or along a core. A carrier that only a hybrid's own relaxation would trap is missed.", "search": "At the core the learned potential PET-MAD made 56 relaxations, from unlike sites and from random leaps. At each charge of the main search another learned potential relaxed 35 starts. DFT relaxed 12 structures: the lowest of those and some sites picked for their strain or bonding, and at other charges its own lowest and some with a bond opened. The perfect crystal was searched likewise, with 7 in DFT.", "known_errors": "This kind of calculation missed its small check against measurements. In Si, r²SCAN binds neutral O 44% and neutral B 90% more strongly than measured, and neutral Au 53% more weakly, though measurements average over sites. A weaker check of sites, mostly against images of nitride alloys, passed with 9 of 10: in eight cases in GaN, AlN and diamond (four from one experiment) r²SCAN puts the solute on the observed side of the core, as its size alone would, and in GaN it picks the dislocation that gathers more Al, but not the one that gathers more Mg. Binding energies in other hosts, and the charge levels, are unchecked. In 15 repeats, a cell with 1.8 times the atoms changed r²SCAN's binding by 0.025 eV (3%) on average, and by up to 0.08 eV (20%) for a charged dopant in GaAs. In 5, a longer line changed it by 0.016 eV (1%) on average. In 29 random cases, two searches from different seeds, one twice as wide and neither with exchanges of atoms, gave main values within 0.05 eV in 25. For a vacancy and an interstitial in SiC they differed by 0.6 and 0.7 eV (19 and 66%). In 6 cases the energy at some charge differed by over 0.1 eV, so the other charges and the levels are less sure. On 67 bindings in 14 semiconductors, r²SCAN in VASP differed by 0.024 eV (2%) on average, and at most by 0.18 eV (43%), for Cu in InP. That leaves out five in which VASP ended in another spin state, and those in which it gave no value. In 58 tests of r²SCAN, PBEsol and RPBE on small cells, these settings gave forces within 0.5% of those at 600 eV with the default cores.", "charge": {"at_the_core": 2, "in_the_perfect_crystal": 2}, "binding_energy_eV": {"r²SCAN": 1.79, "HSE06": 1.78, "dielectric-dependent r²SCAN hybrid": 1.85}, "agreement": "All find attraction. They span 0.07 eV, or 4% of their mean size.", "by_charge": {"+2": {"r²SCAN at the core": "4 Si at 2.23–2.42 Å, 0.0 μB", "r²SCAN in the perfect crystal": "4 Si at 2.18–2.20 Å, 0.0 μB", "binding_eV": {"r²SCAN": 1.79, "HSE06": 1.78}}, "+1": {"r²SCAN at the core": "4 Si at 2.16–2.30 Å, 1.0 μB", "r²SCAN in the perfect crystal": "4 Si at 2.17–2.33 Å, 1.0 μB", "binding_eV": {"r²SCAN": 2.4}}, "0": {"r²SCAN at the core": "4 Si at 2.16–2.29 Å, 0.0 μB", "r²SCAN in the perfect crystal": "4 Si at 2.16–2.49 Å, 0.0 μB", "binding_eV": {"r²SCAN": 3.65, "HSE06": 3.63}}, "−2": {"r²SCAN at the core": "leaves electrons in a band", "r²SCAN in the perfect crystal": "not calculated"}}, "charge_levels": {"about": "Transitions between the charges that count, in eV above the perfect crystal's valence edge, so with no shallow, hydrogen-like ones. HSE06 has only the charges that r²SCAN makes stable in or near its gap, at the core or in the crystal. The core's are given only within the window in which the clean core stays neutral, as judged by the clean array's bands and by opening a bond to trap two carriers.", "r²SCAN": {"crystal's_gap": 2.61, "in_the_perfect_crystal": {"+2/+1": 2.11, "+1/0": 2.38}, "window": [0.57, 1.74], "at_the_core": {"+2/0": 1.32}, "binding_eV_with_the_Fermi_level_at_the_window's_ends": [1.79, 2.64]}, "HSE06": {"crystal's_gap": 3.14, "in_the_perfect_crystal": {"+2/+1": 2.59, "+1/0": 2.79}, "window": [0.59, 2.27], "at_the_core": {"+2/0": 1.77}, "binding_eV_with_the_Fermi_level_at_the_window's_ends": [1.78, 2.78]}}, "structures_in_r²SCAN": {"about": "Of the main states. Atoms are given in Å from the guest, with z along the line, and at the core y normal to (0001). The crystal's nearest neighbours are 1.89 Å apart. A Löwdin charge depends on its basis, and suits only a comparison of the two places.", "clean_core": {"period_ang": 3.08, "in_6.16_ang_of_line": {"rings_of_3_4_5_or_7_atoms": {"5": 6, "7": 10}, "atoms_without_their_four_usual_neighbours": {"Si bonded to 3 C and 1 Si": 8}}, "shortest_and_longest_bonds_ang": {"Si–C": [1.82, 2.07], "Si–Si": [2.26, 2.51]}, "least_and_greatest_bond_angle_deg": [85, 136]}, "at_the_core": {"ang_from_the_core's_middle": 2.7, "side": "away from the extra half-plane (stretched)", "clean_site's_Voronoi_volume_percent_over_the_crystal's": 19.3, "clean_site's_neighbours": {"Si": 4}, "electron's_potential_energy_at_the_clean_site_over_the_far_atoms'_eV": -0.68, "nearest_atoms": "4 Si at 2.23–2.42 Å", "ang_off_its_site": 0.05, "host_atoms_that_moved_over_0.3_bonds": 0, "Lowdin_charge_e": -0.07, "moment_added_to_the_cell_muB": 0.0, "charge_correction_eV": 0.31, "atoms": ["S 0.00 0.00 0.00", "Si -0.97 0.98 1.74", "Si -0.97 0.99 -1.79", "Si 2.22 0.76 0.05", "Si 0.17 -2.41 0.08", "C 0.03 0.06 -3.09", "C 0.03 0.06 3.10", "C -2.81 0.79 1.41", "C 1.11 -2.68 -1.48", "C 2.90 0.00 -1.51", "C -0.66 2.86 -1.49", "C 2.90 0.00 1.60", "C 1.11 -2.68 1.64", "C 2.06 2.64 0.08", "C -0.66 2.87 1.62"]}, "in_the_perfect_crystal": {"nearest_atoms": "4 Si at 2.18–2.20 Å", "ang_off_its_site": 0.0, "host_atoms_that_moved_over_0.3_bonds": 0, "Lowdin_charge_e": 0.0, "moment_added_to_the_cell_muB": 0.0, "charge_correction_eV": 0.32, "atoms": ["S 0.00 0.00 0.00", "Si -1.03 0.73 -1.78", "Si -1.03 0.73 1.78", "Si 2.06 0.73 0.00", "Si 0.00 -2.20 0.00", "C 0.00 0.00 -3.11", "C 0.00 0.00 3.11", "C 2.70 0.00 -1.56", "C 2.70 0.00 1.56", "C -2.70 0.00 -1.55", "C -2.70 0.00 1.56", "C 1.79 2.55 0.00", "C -0.90 2.55 -1.55", "C -0.90 2.55 1.55", "C 1.80 -2.56 0.00", "C -0.90 -2.56 -1.56", "C -0.90 -2.56 1.56"]}}, "run_times": ["r²SCAN relaxation of the host alone in the dipole's cell, with a search for lower electronic states, in our DFT code (720 atoms): 504 s on 16 vCPUs (AMD EPYC).", "a search of a defect's sites and shapes, with the learned potential PET-MAD, 2 runs (720 to 768 atoms): 215 to 301 s each on 16 vCPUs (AMD EPYC).", "r²SCAN relaxation of the defect in the dipole's cell, with a search for lower electronic states, in our DFT code, 12 runs (720 atoms): 25 to 56 s each on one H100.", "relaxations with a learned potential, and not DFT, 8 runs (720 to 768 atoms): 4 to 11 s each on one shared H100.", "r²SCAN relaxation of the host after the guest has left, in the dipole's cell, with a search for lower electronic states, in our DFT code, 2 runs (720 atoms): 25 to 26 s each on one H100.", "HSE06 single point of the defect in the dipole's cell, with a search for lower electronic states, in our DFT code, 2 runs (720 atoms): 42 to 43 s each on one H100.", "HSE06 single point of the host alone in the dipole's cell, with a search for lower electronic states, in our DFT code (720 atoms): 39 s on one H200.", "r²SCAN relaxation of carriers that the clean core traps, in the dipole's cell, with a search for lower electronic states, in our DFT code, 2 runs (720 atoms): 547 to 781 s each on 16 vCPUs (AMD EPYC).", "HSE06 single point of carriers that the clean core traps, in the dipole's cell, with a search for lower electronic states, in our DFT code (720 atoms): 39 s on one H200.", "dielectric-dependent r²SCAN hybrid single point of the defect in the dipole's cell, with a search for lower electronic states, in our DFT code (720 atoms): 61 s on one H100.", "dielectric-dependent r²SCAN hybrid single point of the host alone in the dipole's cell, with a search for lower electronic states, in our DFT code (720 atoms): 57 s on one H200.", "r²SCAN relaxation of the host alone in the perfect supercell, with a search for lower electronic states, in our DFT code (768 atoms): 617 s on 16 vCPUs (AMD EPYC).", "r²SCAN relaxation of the defect in the perfect supercell, with a search for lower electronic states, in our DFT code, 7 runs (768 atoms): 25 to 58 s each on one H100.", "HSE06 single point of the defect in the perfect supercell, with a search for lower electronic states, in our DFT code, 3 runs (768 atoms): 46 to 48 s each on one H100.", "HSE06 single point of the host alone in the perfect supercell, with a search for lower electronic states, in our DFT code (768 atoms): 44 s on one H200.", "dielectric-dependent r²SCAN hybrid single point of the defect in the perfect supercell, with a search for lower electronic states, in our DFT code (768 atoms): 65 s on one H100.", "dielectric-dependent r²SCAN hybrid single point of the host alone in the perfect supercell, with a search for lower electronic states, in our DFT code (768 atoms): 69 s on one H200."]}